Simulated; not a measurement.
{"formula": "MnSc2SnO6", "space_group": "R3", "property": "magnetic ordering temperature, exchange couplings and magnons", "method": {"name": "r²SCAN+U (U = 1.7 eV on Mn) fit to collinear orders' energies, with a classical Monte Carlo", "program": "The DFT code and UppASD 6.0.2", "known_error": "On oxides and fluorides with a U it was mostly too low, and came within a quarter of the measured ordering temperature for 7 of 9 in our first test but only 1 of 11 in a second, where it gave 0.1 to 2 times the measured one, and it was far too high for a ferromagnetic iodide."}, "notes": ["The couplings are from the energies of collinear orders, with the relaxed crystal held. 14 runs were made, in cells of up to 40 atoms. The k-meshes have 24 to 49 points.", "The magnons are from linear spin-wave theory without anisotropy.", "The Curie–Weiss temperature is much rougher than an ordering temperature, and can have the wrong sign where couplings compete.", "A coupling's neighbours are the number of such pairs that an atom of its first site has, on average.", "With the same couplings, quantum spins S would have mean-field and Curie–Weiss temperatures (S + 1)/S times as large as these classical ones.", "With a U the couplings and magnons may still be too strong. Classical spins order too low, which can hide that in the temperature.", "The values leave out spin–orbit coupling.", "The remaining notes are on the crystal's structure and ground state.", "In our tests on oxides of divalent Mn or Ni, the gap in r²SCAN with a U was mostly too narrow, by up to 1.8 eV.", "r²SCAN+U can choose the wrong magnetic order, or give one to a crystal that really has none."], "caution": "Some of these results are doubtful; see the notes after them.", "structure": {"cell": {"a": 5.352, "c": 14.373}, "sites": [["Mn", "3a", 0, 0, 0], ["Sc", "3a", 0, 0, 0.2164], ["Sc", "3a", 0, 0, 0.7188], ["Sn", "3a", 0, 0, 0.5111], ["O", "9b", 0.0044, 0.3122, 0.1152], ["O", "9b", 0.0486, 0.6811, 0.2781]], "relaxed_in": "r²SCAN+U (U = 1.7 eV on Mn)", "starting_structure": "a calculated one from the Alexandria database"}, "values": {"neel_temperature_K": 1.9, "mean_field_temperature_K": 4.5, "curie_weiss_temperature_K": -12, "model_keeps_the_order": true, "magnon_bandwidth_meV": 0.86, "fastest_magnon_speed_km_per_s": 0.51, "slowest_magnon_speed_km_per_s": 0.08, "mean_spins_with_what_they_induce_μB": {"Mn": 5.0}, "chief_couplings": [{"pair": "Mn–Mn", "distance_Å": 5.35, "neighbours": 6, "spins": "67% opposed", "J_meV": -0.24}, {"pair": "Mn–Mn", "distance_Å": 5.7, "neighbours": 6, "spins": "67% opposed", "J_meV": -0.28}, {"pair": "Mn–Mn", "distance_Å": 7.82, "neighbours": 6, "spins": "parallel", "J_meV": 0.02}, {"pair": "Mn–Mn", "distance_Å": 9.27, "neighbours": 6, "spins": "67% opposed", "J_meV": -0.01}]}, "ground_state": {"method": "r²SCAN+U", "program": "dft", "energy_above_hull_meV_per_atom": 35, "magnetic_order": "antiferromagnetic"}, "notes_on_the_results": {"notes": ["They are fitted to E = −Σ J e·e over pairs of unit vectors, so a positive J favours parallel spins. There are 4 couplings, out to 9.3 Å, which take in those of longer bonds. The fit misses the energies by 0.01 meV per spin, where those energies span 2.1 meV per spin.", "All of one atom's couplings add up to: Mn +1.16 meV. In such a sum each counts as positive where it favours this order. In the model, parallel spins lie 2.1 meV per spin above this order, with the structure held.", "In the model this order is stable against every small turn, so no spiral, canting or other order lies lower.", "Couplings that oppose this order cancel 47% of those that favour it. The Monte Carlo's figure is sensitive to errors in that share."]}, "run_times": {"this_property": ["r²SCAN+U single point, 12 runs (spin-polarised): from 13 s (20 atoms, 36 k-points) to 41 s (40 atoms, 24 k-points) on 16 vCPUs, summing to 5.2 min.", "r²SCAN+U single point, 2 runs (20 atoms, 49 k-points, spin-polarised): 19 to 22 s each on 4 vCPUs (AMD EPYC).", "UppASD, classical Heisenberg Monte Carlo temperature scan with the model's ground state and spin waves (2 spins and 24 couplings per cell, supercells of some thousands of spins): 20 s on 16 vCPUs (AMD EPYC).", "Together these used 92 vCPU-minutes."]}}